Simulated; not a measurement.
{"formula": "Ba3CaP2Br2", "space_group": "Cm", "property": "effective masses", "method": {"name": "r²SCAN+rVV10 without spin–orbit coupling or phonons, as the bare bands' conductivity masses, averaged over each edge's carriers at 300 K", "program": "The DFT code and BoltzTraP2 26.3.1", "known_error": "We have no test on bands as narrow as its holes', whose masses depend strongly on the functional, and whose real carriers often hop as small polarons, while in our tests the electrons' masses of 12 semiconductors were 8% off HSE06's."}, "notes": ["A carrier's mass is the harmonic mean over directions.", "The distance to the next band is the least at one k-point, among the states within 0.1 eV of the edge.", "Coordinates of k are in the reciprocal axes of the conventional cell.", "The remaining notes are on the crystal's structure and ground state.", "The gap in r²SCAN+rVV10 is typically 20 to 30% too narrow, by our tests."], "caution": "Some of these results are doubtful; see the notes after them.", "values": {"electron_mass_mₑ": 0.49, "electron_masses_by_direction_mₑ": {"along b": 0.47, "at 3° from [10−1]": 0.48, "at 28° from the normal to the ab plane": 0.55}, "electron_density_of_states_mass_mₑ": 1.0, "effective_density_of_conduction_states_at_300_K_per_cm3": 2.5e+19, "conduction_bottom_at": "zone-boundary point k = (1, 0, 0)", "distance_to_the_next_conduction_band_eV": 0.48, "hole_mass_mₑ": 6.5, "hole_masses_by_direction_mₑ": {"along c": 4.7, "along b": 4.8, "normal to the bc plane": 27}, "hole_density_of_states_mass_mₑ": 15, "effective_density_of_valence_states_at_300_K_per_cm3": 1.4e+21, "valence_top_at": "zone-boundary point k = (0.5, 0.5, −0.5)", "distance_to_the_next_valence_band_eV": 0.03}, "structure": {"cell": {"a": 15.461, "b": 4.555, "c": 7.904, "beta": 99.78}, "sites": [["Ba", "2a", 0, 0, 0], ["Ba", "2a", 0.2255, 0, 0.7408], ["Ba", "2a", 0.508, 0, 0.4967], ["Ca", "2a", 0.7054, 0, 0.228], ["P", "2a", 0.1201, 0, 0.36], ["P", "2a", 0.6137, 0, 0.8771], ["Br", "2a", 0.3516, 0, 0.1348], ["Br", "2a", 0.8595, 0, 0.5953]], "relaxed_in": "r²SCAN+rVV10", "starting_structure": "a calculated one, made by putting other elements into a structure from the Materials Project or the Crystallography Open Database and relaxing it with the learned potential PET-OMat"}, "ground_state": {"method": "r²SCAN+rVV10", "program": "dft", "energy_above_hull_meV_per_atom": 26, "magnetic_order": "none"}, "notes_on_the_results": {"notes": ["HSE06 puts the valence top at zone-boundary point k = (0, 0, 0.5), so the holes' masses may differ from these."]}, "run_times": {"this_property": ["r²SCAN+rVV10 single point with band energies, 6 runs (8 atoms, 36 k-points): from 5 s (bands at 60 k-points) to 24 s (bands at 320 k-points) on 16 vCPUs, summing to 81 s.", "r²SCAN+rVV10 single point with band energies (8 atoms, 36 k-points, bands at 1 k-point): 15 s on 4 vCPUs (Intel Xeon).", "BoltzTraP2, band interpolation and Boltzmann transport (8 atoms, 6 bands, 681 irreducible k-points): 28 s on 4 vCPUs (AMD EPYC).", "Together these used 24 vCPU-minutes."]}}